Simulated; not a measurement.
{"property": "hyperfine couplings of a paramagnetic defect, as ESR and ENDOR would see them", "host": "Hf₀.₅Zr₀.₅O₂ in hafnia's polar orthorhombic form, with Hf and Zr in alternate (001) planes", "formula": "HfZrO4", "defect": "Mn on a site of Hf", "symbol": "Mn_Hf", "charge": -2, "spin_S": "5/2", "method": "Every coupling is calculated by DFT, and not measured, in the plane-wave PAW program VASP 6.6.1 (a patched build), with the tensors as in Szász, Hornos, Marsman and Gali (Phys. Rev. B 88, 075202). Each is under its method's name: the screened hybrid HSE06; DD-PBE0, an unscreened hybrid with a share of 1/ε∞ = 0.205 of exact exchange (with ε∞ from r²SCAN in our DFT code); the meta-GGA r²SCAN; or the GGA PBEsol. With less exact exchange a trapped carrier tends to spread further. The cell has 144 sites, on r²SCAN's lattice from our DFT code, with the Γ point alone, a cutoff of 400 eV and the PAW files Hf_sv, Mn_pv, O and Zr_sv_GW. The starting structure and the spin came from an earlier search over sites, shapes and spins, in r²SCAN and HSE06 in our DFT code. HSE06 relaxed it at that spin, aiming at forces under 0.05 eV/Å. Each method was then made self-consistent at that one structure and spin, from HSE06's orbitals. The contact term includes VASP's perturbative term for the core's polarisation at Mn and O, which VASP finds with a GGA's potential in every method. It leaves out the frozen core's polarisation at Hf and Zr. No quadrupole coupling is given for Hf, as the field gradient there depends too much on the PAW file or on spin–orbit coupling. No zero-field splitting is given, since this method can't give one for spins on heavier atoms or on separate anions. The calculation is scalar-relativistic, with no spin–orbit coupling, and so has no g shift and no orbital term. It has no vibrations either. Nuclear spins, moments and abundances are from EasySpin's table, after Stone (IAEA INDC(NDS)-0658 and 0650).", "lab_check": "For transition-metal guests' own nuclei, the method missed its check against 28 measured couplings: HSE06's median error in a coupling's size was 39%, with 8 within 30%. DD-PBE0's was 39%, r²SCAN's 51% and PBEsol's 48%. Even the 16 d³ and d⁵ ions of V to Fe, which have little orbital moment, were all too small in size in HSE06, by 30 to 57%. The 5 d⁷ and d⁸ ions of Co, Ni and Cu, whose orbital term is left out, were all too large, by 15 to 216%. For nuclei other than transition-metal guests' own, the method passed its check against 73 measured couplings of 45 centres: HSE06's median error in a coupling's size was 7%, with 65 within 30%. DD-PBE0's was 7%, r²SCAN's 10% and PBEsol's 19%. HSE06's median error in 16 measured quadrupole couplings' sizes was 8%, and 58 of 71 centres had the point group of their source's model. Signs weren't checked, and many of the measured values were read from abstracts or from others' tables. Another 8 measured centres have no finished calculation.", "known_error": "In tests in HSE06 on a few centres, the largest coupling of the atom with the most spin changed by up to 7% in a cell twice as large (5 centres, in SiC, AlN, Si₃N₄ and HfO₂), by up to 3% with a higher cutoff and finer grids (9 centres), and by under 1% when relaxed further (10). In the first two of those tests, weaker couplings changed by up to 11% and 6%. All of those were at the Γ point. For five more centres in smaller cells of InGaZnO₄, In₂O₃ and ZnO, three of them at a mean-value point, the higher cutoff and finer grids changed none by over 4%. In narrower gaps the spin reaches further, and the errors are larger: for Se⁺ in Si, in PBEsol, 512 sites on a mesh changed the nearest Si's coupling by about 20%, and a weaker one by over a factor of two. Each PAW file was tested on a few small radicals or free ions, against all-electron X2C in PySCF in the same functional, with the coupling's operator by our own code. Each isotope below has VASP's error in a for the worst test with s-like spin, and for the worst with pure p or d spin, whose a comes from polarisation alone, where there was such a test. Those errors are percentages of the all-electron HSE06 value, and a positive one lies on the side away from zero. With p or d spin, much of r²SCAN's and PBEsol's difference from HSE06 in a is this error in the core's treatment, so b and the atoms' spins compare the functionals more fairly. The field gradients weren't tested in that way. Quadrupole couplings of B, Zn, Ga, Ge and In may be somewhat off. Searching 47 defects again, with three times the random moves, found a state that was over 0.1 eV lower at 5 of their 154 stable charges (3%), all in oxides.", "definitions": "Couplings are for H = S·A·I, with the state's whole spin S, and include the sign of the isotope's magnetic moment. The isotropic part a is the contact term. The axial part b is half of the dipolar principal value of largest size, so an axial tensor has a + 2b along its axis and a − b across it. At g = 2, 28.0 MHz splits a line by 1 mT. Vzz is the electric field gradient's principal value of largest size, and η is |Vxx − Vyy|/|Vzz|. In the methods other than HSE06, b and Vzz are from the principal values whose axes lie nearest to HSE06's. An atom's spin is the net spin, in electrons, of all the space that is nearer to it than to any other atom, so a vacancy's is shared among its neighbours. The parts by angular momentum are those within its PAW sphere, which misses much of a diffuse orbital and can take in some of a neighbour's. Places are in Å from the defect's middle. They and the axes are in the Cartesian frame of the primitive cell below. A small v is a vacancy.", "notes": ["Spin lies in the d shell of Mn. Except in high-spin d⁵ and octahedral d³, the missing orbital term can change its couplings by up to a factor of three, or even their sign.", "A small a of Zr is rough, and wasn't used in finding the point group. The couplings were calculated with VASP's fine grid doubled. "], "structure_in_HSE06": {"in_words": "One Mn lies on a 7-fold site of Hf, with 7 O at 2.09 to 2.48 Å.", "atoms_as_element_x_y_z_spin": ["Mn 0.00 0.00 0.00 4.67", "O -0.95 1.67 -0.83 0.05", "O -1.44 -1.08 1.21 0.04", "O 0.55 0.95 1.92 0.04", "O 1.78 1.01 -0.86 0.04", "O 1.29 -1.49 1.26 0.03", "O 1.14 -1.52 -1.36 0.03", "O -1.68 -1.17 -1.40 0.02"]}, "spin_on_all_atoms_by_element": {"HSE06": {"Hf": 0.01, "Mn": 4.67, "O": 0.29, "Zr": 0.03}, "DD-PBE0": {"Hf": 0.02, "Mn": 4.65, "O": 0.3, "Zr": 0.03}, "r²SCAN": {"Hf": 0.02, "Mn": 4.62, "O": 0.32, "Zr": 0.04}, "PBEsol": {"Hf": 0.03, "Mn": 4.53, "O": 0.38, "Zr": 0.06}}, "isotopes": {"⁵⁵Mn": {"I": "5/2", "γ/2π_MHz/T": 10.529, "Q_barn": 0.33, "natural_abundance_percent": 100.0, "tests_on_radicals": {"with pure d spin": {"all_electron_a_in_HSE06_MHz": -291, "VASP's_error_percent": {"HSE06": -9, "r²SCAN": 13, "PBEsol": 0}}}}, "¹⁷O": {"I": "5/2", "γ/2π_MHz/T": -5.774, "Q_barn": -0.0256, "natural_abundance_percent": 0.038, "tests_on_radicals": {"with s-like spin": {"all_electron_a_in_HSE06_MHz": -275, "VASP's_error_percent": {"HSE06": 3, "r²SCAN": 15, "PBEsol": 6}}, "with pure p spin": {"all_electron_a_in_HSE06_MHz": -58.8, "VASP's_error_percent": {"HSE06": 5, "r²SCAN": 69, "PBEsol": 19}}, "VASP's_error_in_b_in_HSE06_percent": 2}}, "¹⁷⁷Hf": {"I": "7/2", "γ/2π_MHz/T": 1.728, "Q_barn": 3.37, "natural_abundance_percent": 18.6, "tests_on_radicals": {"with pure d spin": "none", "with s-like spin": {"all_electron_a_in_HSE06_MHz": 511, "VASP's_error_percent": {"HSE06": 10, "r²SCAN": 10, "PBEsol": 12}}, "VASP's_error_in_b_in_HSE06_percent": -7}}, "⁹¹Zr": {"I": "5/2", "γ/2π_MHz/T": -3.975, "Q_barn": -0.176, "natural_abundance_percent": 11.22, "tests_on_radicals": {"with pure d spin": {"all_electron_a_in_HSE06_MHz": 241, "VASP's_error_percent": {"HSE06": 16, "r²SCAN": 58}}, "with s-like spin": {"all_electron_a_in_HSE06_MHz": -255, "VASP's_error_percent": {"HSE06": -12, "r²SCAN": -9, "PBEsol": -10}}, "VASP's_error_in_b_in_HSE06_percent": 0}}}, "about_the_shells": "No symmetry was imposed on the runs. The approximate point group has those of the crystal's operations that keep the nearby atoms within 0.07 Å (0.2 Å in a flexible network, if its bonds match), and the main spins and their couplings within 15%, in HSE06 or on a mesh if one was run. Spins and tensors are averaged over it, since the supercell and its k-point often have less symmetry than the defect. Where they split like nuclei by more than that, the group found is too low. A shell is the nuclei of one element that lie about as far from the defect's middle and whose principal values match within about 5% of the largest, by symmetry or by chance. Its values are their mean, and its place, neighbours and axis are those of one of them. Only the defect's own atoms, those with the most spin and the most strongly coupled are given, and none that lies nearly as close to the defect's image in the next cell. The values are for one frozen structure, whose spin can be gathered on fewer atoms than ESR finds. A real centre that hops or tunnels between like distortions shows their average, and one on another of the host's sites may differ.", "approximate_point_group": "C1", "shells": [{"nucleus": "⁵⁵Mn", "count": 1, "role": "the defect's own and the one with the most spin in HSE06", "place_Å": "0.00 0.00 0.00", "neighbours": "6 O at 2.09 to 2.34 Å", "spin_on_each_atom": {"HSE06": 4.668, "DD-PBE0": 4.652, "r²SCAN": 4.618, "PBEsol": 4.526}, "spin_in_its_sphere_in_HSE06": {"s": 0.02, "p": 0.02, "d": 4.548}, "isotropic_a_MHz": {"HSE06": -162, "DD-PBE0": -158, "r²SCAN": -133, "PBEsol": -132}, "core's_part_of_a_in_HSE06_MHz": -240, "axial_b_MHz": {"HSE06": 0.94, "DD-PBE0": 0.91, "r²SCAN": 0.88, "PBEsol": 0.64}, "principal_values_in_HSE06_MHz": [-164, -163, -161], "quadrupole_coupling_eQVzz/h_MHz": {"HSE06": -24.3, "DD-PBE0": -24.0, "r²SCAN": -24.4, "PBEsol": -21.6}, "η_in_HSE06": 0.95}, {"nucleus": "¹⁷O", "count": 2, "place_Å": "0.55 0.95 1.92", "from_the_nearest_atom_with_the_most_spin_Å": 2.21, "neighbours": "2 Zr at 1.97 to 2.07 Å and 1 Mn at 2.21 Å", "spin_on_each_atom": {"HSE06": 0.041, "DD-PBE0": 0.042, "r²SCAN": 0.044, "PBEsol": 0.052}, "spin_in_its_sphere_in_HSE06": {"s": 0.004, "p": 0.017}, "isotropic_a_MHz": {"HSE06": -6.85, "DD-PBE0": -6.97, "r²SCAN": -8.02, "PBEsol": -7.3}, "core's_part_of_a_in_HSE06_MHz": 0.52, "axial_b_MHz": {"HSE06": -1.09, "DD-PBE0": -1.1, "r²SCAN": -1.14, "PBEsol": -1.13}, "principal_values_in_HSE06_MHz": [-9.03, -5.86, -5.66], "axis_of_b_in_HSE06": "0.22 0.43 0.87", "quadrupole_coupling_eQVzz/h_MHz": {"HSE06": 1.18, "DD-PBE0": 1.15, "r²SCAN": 1.1, "PBEsol": 1.04}, "η_in_HSE06": 0.93}, {"nucleus": "¹⁷O", "count": 1, "place_Å": "1.29 -1.49 1.26", "from_the_nearest_atom_with_the_most_spin_Å": 2.34, "neighbours": "1 Hf at 2.08 Å, 2 Zr at 2.11 to 2.20 Å and 1 Mn at 2.34 Å", "spin_on_each_atom": {"HSE06": 0.034, "DD-PBE0": 0.036, "r²SCAN": 0.037, "PBEsol": 0.043}, "spin_in_its_sphere_in_HSE06": {"s": 0.003, "p": 0.018}, "isotropic_a_MHz": {"HSE06": -5.88, "DD-PBE0": -6.0, "r²SCAN": -6.87, "PBEsol": -6.5}, "core's_part_of_a_in_HSE06_MHz": 0.57, "axial_b_MHz": {"HSE06": -1.21, "DD-PBE0": -1.22, "r²SCAN": -1.27, "PBEsol": -1.27}, "principal_values_in_HSE06_MHz": [-8.3, -4.82, -4.52], "axis_of_b_in_HSE06": "-0.52 0.66 -0.54", "quadrupole_coupling_eQVzz/h_MHz": {"HSE06": 1.4, "DD-PBE0": 1.34, "r²SCAN": 1.23, "PBEsol": 1.0}, "η_in_HSE06": 0.78}, {"nucleus": "¹⁷O", "count": 1, "place_Å": "-1.44 -1.08 1.21", "from_the_nearest_atom_with_the_most_spin_Å": 2.17, "neighbours": "2 Zr at 2.11 to 2.19 Å, 1 Mn at 2.17 Å and 1 Hf at 2.18 Å", "spin_on_each_atom": {"HSE06": 0.039, "DD-PBE0": 0.041, "r²SCAN": 0.042, "PBEsol": 0.048}, "spin_in_its_sphere_in_HSE06": {"s": 0.003, "p": 0.014}, "isotropic_a_MHz": {"HSE06": -6.16, "DD-PBE0": -6.24, "r²SCAN": -7.22, "PBEsol": -6.35}, "core's_part_of_a_in_HSE06_MHz": 0.45, "axial_b_MHz": {"HSE06": -1.0, "DD-PBE0": -1.0, "r²SCAN": -1.01, "PBEsol": -0.97}, "principal_values_in_HSE06_MHz": [-8.15, -5.24, -5.09], "axis_of_b_in_HSE06": "0.68 0.50 -0.53", "quadrupole_coupling_eQVzz/h_MHz": {"HSE06": -1.1, "DD-PBE0": -1.07, "r²SCAN": -1.04, "PBEsol": -0.86}, "η_in_HSE06": 0.43}, {"nucleus": "¹⁷O", "count": 1, "place_Å": "-0.95 1.67 -0.83", "from_the_nearest_atom_with_the_most_spin_Å": 2.09, "neighbours": "1 Zr at 2.04 Å, 1 Hf at 2.06 Å and 1 Mn at 2.09 Å", "spin_on_each_atom": {"HSE06": 0.048, "DD-PBE0": 0.05, "r²SCAN": 0.053, "PBEsol": 0.062}, "spin_in_its_sphere_in_HSE06": {"s": 0.003, "p": 0.016}, "isotropic_a_MHz": {"HSE06": -6.38, "DD-PBE0": -6.45, "r²SCAN": -7.65, "PBEsol": -6.39}, "core's_part_of_a_in_HSE06_MHz": 0.54, "axial_b_MHz": {"HSE06": -0.88, "DD-PBE0": -0.89, "r²SCAN": -0.91, "PBEsol": -0.87}, "principal_values_in_HSE06_MHz": [-8.14, -5.63, -5.35], "axis_of_b_in_HSE06": "-0.47 0.80 -0.37", "quadrupole_coupling_eQVzz/h_MHz": {"HSE06": 1.31, "DD-PBE0": 1.29, "r²SCAN": 1.25, "PBEsol": 1.25}, "η_in_HSE06": 0.65}, {"nucleus": "¹⁷O", "count": 1, "place_Å": "1.14 -1.52 -1.36", "from_the_nearest_atom_with_the_most_spin_Å": 2.34, "neighbours": "2 Zr at 2.07 to 2.20 Å, 1 Hf at 2.15 Å and 1 Mn at 2.34 Å", "spin_on_each_atom": {"HSE06": 0.034, "DD-PBE0": 0.035, "r²SCAN": 0.037, "PBEsol": 0.044}, "spin_in_its_sphere_in_HSE06": {"s": 0.003, "p": 0.015}, "isotropic_a_MHz": {"HSE06": -5.25, "DD-PBE0": -5.35, "r²SCAN": -6.24, "PBEsol": -5.71}, "core's_part_of_a_in_HSE06_MHz": 0.49, "axial_b_MHz": {"HSE06": -1.06, "DD-PBE0": -1.07, "r²SCAN": -1.12, "PBEsol": -1.14}, "principal_values_in_HSE06_MHz": [-7.36, -4.29, -4.09], "axis_of_b_in_HSE06": "-0.47 0.66 0.58", "quadrupole_coupling_eQVzz/h_MHz": {"HSE06": -1.57, "DD-PBE0": -1.55, "r²SCAN": -1.57, "PBEsol": -1.49}, "η_in_HSE06": 0.7}, {"nucleus": "¹⁷⁷Hf", "count": 1, "place_Å": "-2.60 2.62 -0.07", "from_the_nearest_atom_with_the_most_spin_Å": 3.69, "neighbours": "7 O at 2.05 to 2.28 Å", "spin_on_each_atom": {"HSE06": 0.005, "DD-PBE0": 0.005, "r²SCAN": 0.007, "PBEsol": 0.009}, "spin_in_its_sphere_in_HSE06": {"d": 0.005}, "isotropic_a_MHz": {"HSE06": 0.71, "DD-PBE0": 0.75, "r²SCAN": 0.66, "PBEsol": 0.93}, "axial_b_MHz": {"HSE06": 0.09, "DD-PBE0": 0.09, "r²SCAN": 0.09, "PBEsol": 0.11}, "principal_values_in_HSE06_MHz": [0.89, 0.66, 0.58], "axis_of_b_in_HSE06": "0.72 -0.64 -0.29"}, {"nucleus": "⁹¹Zr", "count": 1, "place_Å": "-0.33 -2.39 2.44", "from_the_nearest_atom_with_the_most_spin_Å": 3.43, "neighbours": "7 O at 2.06 to 2.26 Å", "spin_on_each_atom": {"HSE06": 0.002, "DD-PBE0": 0.002, "r²SCAN": 0.003, "PBEsol": 0.005}, "spin_in_its_sphere_in_HSE06": {"d": 0.001}, "isotropic_a_MHz": {"HSE06": -0.28, "DD-PBE0": -0.3, "r²SCAN": -0.22, "PBEsol": -0.43}, "axial_b_MHz": {"HSE06": -0.17, "DD-PBE0": -0.17, "r²SCAN": -0.17, "PBEsol": -0.17}, "principal_values_in_HSE06_MHz": [-0.62, -0.12, -0.09], "axis_of_b_in_HSE06": "-0.08 -0.70 0.71", "quadrupole_coupling_eQVzz/h_MHz": {"HSE06": -16.5, "DD-PBE0": -16.5, "r²SCAN": -16.3, "PBEsol": -16.5}, "η_in_HSE06": 0.4}], "agreement_between_methods": {"about": "Each is against HSE06. The overlap is 1 − Σ|s − s′|/Σ(|s| + |s′|) over all atoms, and is 1 where their spins are the same. The counts and the mean are over the shells above that have a principal value of 5 MHz or more in HSE06, and the mean is of the changes' sizes, in the principal value whose axis lies nearest to that of HSE06's largest. DD-PBE0 has nearly HSE06's share of exact exchange in this host, so their agreement is little test.", "DD-PBE0": {"overlap_of_the_atoms'_spins": 1.0, "shells_with_the_same_sign_of_a": "6 of 6", "same_strongest_shell": true, "mean_change_in_the_largest_principal_value_percent": 2}, "r²SCAN": {"overlap_of_the_atoms'_spins": 0.99, "shells_with_the_same_sign_of_a": "6 of 6", "same_strongest_shell": true, "mean_change_in_the_largest_principal_value_percent": 15}, "PBEsol": {"overlap_of_the_atoms'_spins": 0.97, "shells_with_the_same_sign_of_a": "6 of 6", "same_strongest_shell": true, "mean_change_in_the_largest_principal_value_percent": 7}}, "host_crystal": {"space_group": "Pc", "primitive_cell_Å": ["0.0000 5.0511 0.0000", "-0.0077 0.0000 5.0781", "5.2654 0.0000 -0.0080"], "supercell_matrix": [[-2, 1, -1], [1, -2, -1], [-1, -2, 1]], "nearest_image_Å": 12.5}, "run_times": ["a rough start in PBEsol or PBEsol+U, an HSE06 relaxation, and the couplings in HSE06 and then in the three other methods, in VASP (144 atoms): 14,542 s on 16 vCPUs (AMD EPYC)."]}